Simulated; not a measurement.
{"fragment": "Ru(dmbd)(CO)3", "formula": "RuC9H10O3", "covered_by": "Ru*, 36 in the cell, or 22.3 a nm²", "abbreviations": {"dmbd": "2,3-dimethylbutadiene, C6H10"}, "face": "RuAl(100)", "about": "Part of a network of reactions for the thermal atomic layer deposition of RuAl on itself. The slab was cut from the crystal at rev-vdW-DF2's lattice (a = 2.993 Å), and is 8.8 Å thick, with its lowest 57% of atoms held and Al outermost. In rev-vdW-DF2 it had the lowest surface energy of 8 endings of 5 low-index faces that aren't polar, each in its smallest cell, at chemical potentials midway between those of the film's equilibria with its two neighbouring solids. In rev-vdW-DF2's tests of this slab with Cl, CO and an adatom, a finer k-mesh than the energies' moved an energy of adsorption by up to 0.02 eV (0.9%), a wider cell (where the site was the same) by 0.02 eV (0.9%), and more held layers by 0.02 eV (1.2%), where the percentages are of those energies' mean size.", "method": "Plane-wave PAW DFT in our DFT code. rev-vdW-DF2 made the structures and vibrations, from starts that learned potentials proposed, and r²SCAN+rVV10, optB88-vdW and RPBE are single points on those structures. optB88-vdW is close kin to rev-vdW-DF2, so their agreement shows little. RPBE has no dispersion, so it binds large fragments too weakly, to the slab and to each other. A star marks what is adsorbed. Energies are electronic, with no zero-point energy unless they say so. PET-MAD ran with D3 dispersion. The slab is Al72Ru54, with its lowest 72 atoms held, in a cell of 1.61 nm² by 30 Å, with a dipole correction. Its k-mesh is 2×2 shifted for structures and 3×3 for energies, which are extrapolated from a Gaussian smearing of 0.2 eV. Each energy had a search for lower electronic states. rev-vdW-DF2's also tested for a magnet, and the other methods have spin only where it found one. In a bond or a structure the slab's atoms are marked (s) and the layer's (l), and z is from the slab's highest atom under the layer alone. Atoms count as bonded within 1.22 times the sum of their covalent radii plus 0.1 Å, and hollows of different stacking aren't told apart. Wavenumbers are with the slab held still, so by the reduced mass the stretch of a bond to one of its atoms is too low, by up to about half where that atom is much the lighter. The layer is held still too, so the stretch of a heavy atom's bond to one of its light atoms can be several times too low. The layer serves as the surface. Its atoms stay near their places in the lowest arrangement found in which all touch the slab, and none of the slab's moves by over about 1.8 Å. Each energy is taken against that layer alone. Whatever the equation names is added to the whole layer. Whether such a layer would form, or last at a process's temperature, isn't tested here.", "the_layer_alone_in_rev-vdW-DF2": {"copies_by_their_bonds": {"Ru to 4 Al and 1 Ru": 18, "Ru to 1 Al": 10, "no bond to the slab": 8}, "contacts_of_bonding_length_between_copies": {"Ru–Ru": 124}}, "known_errors": ["Against 9 binding energies of H, O and small molecules on Ru, Rh and Ir, derived from measurements, the mean absolute error was 0.33 eV (29% of the mean size) in rev-vdW-DF2, 0.49 (43%) in r²SCAN+rVV10, 0.33 (29%) in optB88-vdW and 0.29 (25%) in RPBE. In rev-vdW-DF2, all of them were too strong. RPBE's error is mostly that of NH₃ and two alkanes, which it binds too weakly or not at all. In rev-vdW-DF2, 7 differences between them of over 0.2 eV (0.61 on average) were 25% off, and 100% had the right sign. So rev-vdW-DF2 missed our pass mark (0.2 eV and 25%, with differences under 50% off and 85% right in sign). Trends between faces are barely tested. No measured case had a halogen, a precursor or a large ligand, or was on Mo or a compound.", "In all 26 whole reactions that were checked against tabulated enthalpies (of metal halides, carbonyls and RuO₄), all four methods put the way from the gaseous precursor to the film too far uphill, by a mean 1.6 to 1.9 eV a molecule (47% to 57% of the mean size). Their spread doesn't show this error, and how it's shared among the steps is unknown.", "That check is of clean faces. Among spectators only two values were checked, water's binding among O on Ru and CO's barrier to burning among O on Rh (with 0.44 of a layer, against the measured 0.5), and the mean absolute error was 0.18 eV (20% of the mean size) in rev-vdW-DF2, 0.33 (37%) in r²SCAN+rVV10, 0.18 (21%) in optB88-vdW and 0.27 (30%) in RPBE. These are too few for a pass.", "A lower arrangement may exist. A fragment that is no step's reactant has seldom had such a start.", "Of 161 random states and tops on covered faces, a search twice as long from another seed found one lower by over 0.1 eV for 29 (18%), by 1.12 eV at most, and only a higher one for 25. It found one for 1 of the 2 that had none.", "In 14 random cases with no spin in the narrower cells, VASP's r²SCAN+rVV10 gave the saddles' heights over their two ends within 0.008 eV of this program's on average (1.0% of their mean size), and 0.04 eV at worst."], "search": "The learned potential PET-MAD relaxed 112 starts, and then 96 changes to the lowest. The starts brought the free molecule down onto the layer, and as that could bond its centre to the surface, 72 more were docked. Another learned potential relaxed the lowest again, with more starts. DFT relaxed 4 of the proposed structures.", "reaction": "Ru(dmbd)(CO)3(g) → Ru(dmbd)(CO)3*", "its_energy_eV": {"covered": {"rev-vdW-DF2": -5.43, "r²SCAN+rVV10": -5.49, "optB88-vdW": -5.26, "RPBE": -2.76, "range": "2.73 eV, 58% of their mean size (0.23 eV without RPBE)", "signs": "agree"}, "clean": {"rev-vdW-DF2": -1.4, "r²SCAN+rVV10": -1.39, "optB88-vdW": -1.59, "RPBE": 0.14}}, "rise_from_the_clean_face_eV": {"rev-vdW-DF2": -4.03, "r²SCAN+rVV10": -4.11, "optB88-vdW": -3.67, "RPBE": -2.9, "range": "1.21 eV, 33% of their mean size (0.44 eV without RPBE)", "signs": "agree"}, "in_rev-vdW-DF2": {"bonded": "Ru to 4 Ru; C to 1 Ru (×3); H to 1 Ru; C to 2 Ru; O to 1 Ru", "bonded_on_the_clean_face": "Ru to 1 Al; C to 1 Al; O to 1 Al (×2)", "bonds_to_the_slab_Å": {"Ru1–Ru(l)": [2.75, 2.85, 2.88, 2.89], "C2–Ru(l)": [2.08], "C5–Ru(l)": [2.23], "H7–Ru(l)": [1.98], "C18–Ru(l)": [2.06, 2.08], "O19–Ru(l)": [2.28], "C22–Ru(l)": [2.0]}, "own_bonds_Å": {"C2–C5": 1.5, "C5–C6": 1.52, "C6–H7": 1.15, "Ru1–C10": 2.27, "C5–C10": 1.5, "Ru1–C11": 2.18, "C10–C11": 1.42, "C10–C14": 1.51, "Ru1–C18": 2.08, "C18–O19": 1.3, "Ru1–C20": 1.87, "C20–O21": 1.16, "Ru1–C22": 2.12, "C22–O23": 1.19}, "bader_charge_e": -1.06, "bader_charges_e": {"Ru1": 0.54, "C2": -0.19, "C5": -0.09, "C6": -0.06, "C10": -0.07, "C11": -0.12, "C14": 0.03, "C18": 0.32, "O19": -1.06, "C20": 0.95, "O21": -1.11, "C22": 0.7, "O23": -1.1}, "work_function_eV": {"the_layer_alone": 5.03, "with_it": 4.86}, "moment_of_the_cell_μB": {"the_layer_alone": 4.89, "with_it": 3.7}, "wavenumbers_cm-1": "52 58 72 95 103 123 129 145 158 167 211 223 250 275 281 281 295 313 366 381 394 401 407 424 429 435 480 486 495 502 518 554 588 604 709 797 854 897 934 957 967 976 984 1018 1110 1148 1187 1243 1270 1319 1363 1364 1373 1428 1447 1464 1503 1745 1976 2459 2897 2915 2916 2926 2988 3001 3009 3039 3094", "structure_Å": "Ru1 0.00 0.00 4.97; C2 -1.01 -4.09 5.05; H3 -0.74 -5.10 5.41; H4 -1.97 -3.78 5.47; C5 0.10 -3.08 5.21; C6 1.44 -3.73 5.47; H7 1.59 -4.64 4.78; H8 1.50 -4.24 6.45; H9 2.29 -3.02 5.44; C10 -0.22 -1.93 6.12; C11 -1.46 -1.25 6.00; H12 -2.20 -1.58 5.26; H13 -1.89 -0.76 6.88; C14 0.46 -1.93 7.47; H15 0.11 -1.10 8.09; H16 1.56 -1.86 7.41; H17 0.22 -2.87 8.00; C18 -1.47 1.35 4.38; O19 -2.32 2.23 4.81; C20 0.16 1.07 6.49; O21 0.24 1.75 7.42; C22 2.10 -0.16 5.17; O23 2.86 -0.28 6.07; Ru(l) -0.03 1.91 2.99; Ru(l) 2.22 -0.04 3.18; Ru(l) 0.38 -2.23 3.17; Ru(l) -1.93 0.06 2.83; Ru(l) -1.40 -4.38 3.02; Ru(l) 2.53 -3.99 3.16; Ru(l) -3.85 2.24 3.12"}, "notes": ["Ru(dmbd)(CO)3* is bound differently on the clean face (Ru to 1 Al; C to 1 Al; O to 1 Al (×2)), so the two faces' values are of unlike states."], "doubts": ["Some of these results are doubtful; see the notes after them."], "notes_on_the_results": {"doubts": ["Ru(dmbd)(CO)3* has a moment in r²SCAN+rVV10 that differs from rev-vdW-DF2's by over 2 μB, so that energy may include the slab's own magnetism.", "In rev-vdW-DF2 1 of 4 starts of Ru(dmbd)(CO)3* didn't stay as they were. The lowest of those became Ru(dmbd)(CO)2* + CO*, 0.57 eV below the given state, which may be short-lived.", "On PET-MAD 16 of 112 starts of Ru(dmbd)(CO)3* broke up, so it may split as it lands. Its state is only the lowest that stayed whole.", "The layer alone has a moment in r²SCAN+rVV10 and RPBE that differs from rev-vdW-DF2's by over 2 μB, so that energy may include the slab's own magnetism."]}, "run_times": ["a search for a fragment's layers with the learned potential PET-MAD (164 atoms): 3,886 s on 16 vCPUs (AMD EPYC).", "anneals by molecular dynamics, and relaxations with a learned potential, and not DFT (162 atoms): 92 s on one shared H100.", "relaxations with a learned potential, and not DFT, 2 runs (162 to 185 atoms): 1 to 53 s each on one shared H100.", "rev-vdW-DF2 relaxation of a slab in our DFT code, 8 runs (162 to 185 atoms): 983 to 14,247 s each on 16 vCPUs (AMD EPYC, Intel Xeon).", "rev-vdW-DF2 single point on a slab in our DFT code, with a search for lower electronic states, 3 runs (162 to 185 atoms): 1,925 to 7,501 s each on 32 vCPUs (Intel Xeon).", "a search for a fragment's poses with the learned potential PET-MAD (185 atoms): 2,442 s on 16 vCPUs (AMD EPYC).", "r²SCAN+rVV10 single point on a slab in our DFT code, with a search for lower electronic states, 2 runs (162 to 185 atoms): 793 to 2,257 s each on 32 vCPUs (AMD EPYC).", "optB88-vdW single point on a slab in our DFT code, with a search for lower electronic states, 2 runs (162 to 185 atoms): 394 to 722 s each on 32 vCPUs (AMD EPYC, Intel Xeon).", "RPBE single point on a slab in our DFT code, with a search for lower electronic states, 2 runs (162 to 185 atoms): 266 to 288 s each on 32 vCPUs (AMD EPYC).", "rev-vdW-DF2 single point on a slab in our DFT code, with a search for lower electronic states (162 atoms): 804 s on 16 vCPUs (Intel Xeon).", "rev-vdW-DF2 force constants of an adsorbate by finite differences in our DFT code, 4 runs (185 atoms): 2,943 to 14,549 s each on 16 vCPUs (AMD EPYC, Intel Xeon)."]}